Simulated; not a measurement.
{"formula": "CrTi2F9", "space_group": "C2", "property": "refractive index and optical absorption", "method": {"name": "r²SCAN+U by independent particles, moved to HSE06's gap, without excitons, local fields, phonons or spin–orbit coupling", "program": "dft", "known_error": "We have no test on magnets, and in our tests on 54 other crystals with direct gaps over 1.2 eV, it missed the refractive index measured below the gap by 3% on average."}, "notes": ["In a magnet one shift for all transitions is crude, and those within an ion's own shell, which colour many such crystals, are missing.", "The onsets share the error of HSE06's gap. In our tests on 44 magnetic insulators of 3d metals, HSE06 missed the measured gap, mostly an edge of absorption, by 0.7 eV on average, and was usually too wide.", "Coordinates of k are in the reciprocal axes of the conventional cell.", "The remaining notes are on the crystal's structure and ground state.", "In our tests on five chlorides and bromides, the gap in r²SCAN with a U was up to 1.5 eV too narrow. We have tested no fluoride, whose gap may be several eV too narrow.", "r²SCAN+U can choose the wrong magnetic order, or give one to a crystal that really has none.", "With a U, an order of the d orbitals can distort a crystal far more than it really does."], "values": {"refractive_index_at_long_wavelengths": 1.53, "electronic_permittivity": 2.33, "refractive_index_at_589_nm": 1.57, "refractive_index_at_589_nm_by_polarisation": {"along b": 1.55, "at 42° from c": 1.55, "at 42° from a": 1.6}, "birefringence_at_long_wavelengths": 0.028, "birefringence_at_589_nm": 0.048, "abbe_number": null, "onset_of_direct_absorption_at_1_per_μm_eV": 3.27, "onset_above_band_gap_eV": 0.6, "onset_of_direct_absorption_at_10_per_μm_eV": 3.31, "direct_absorption_at_589_nm_per_μm": 0, "efficiency_of_an_ideal_solar_cell_0.5_μm_thick_by_direct_absorption_percent": 1.3}, "structure": {"cell": {"a": 9.56, "b": 5.506, "c": 6.759, "beta": 90.37}, "sites": [["Cr", "2a", 0, 0, 0], ["Ti", "4c", 0.1666, 0.5024, 0.3289], ["F", "2b", 0, 0.5088, 0.5], ["F", "4c", 0.0829, 0.2409, 0.1624], ["F", "4c", 0.0842, 0.7491, 0.1613], ["F", "4c", 0.1611, 0.997, 0.8375], ["F", "4c", 0.2499, 0.2683, 0.502]], "relaxed_in": "r²SCAN+U (U = 1 eV on Cr and 1.4 eV on Ti)", "starting_structure": "a calculated one, made by putting other elements into a structure from the Materials Project or the Crystallography Open Database and relaxing it with the learned potential PET-OMat"}, "ground_state": {"method": "r²SCAN+U", "program": "dft", "energy_above_hull_meV_per_atom": 13, "magnetic_order": "ferrimagnetic"}, "notes_on_the_results": {"notes": ["Every transition is moved up by 1.24 eV, which makes the least direct gap 2.71 eV, as in HSE06. The band gap in HSE06 is 2.68 eV, and without phonons nothing is absorbed between the two.", "The transition across r²SCAN+U's least direct gap, at the zone-boundary point k = (1, 0, −0.5), is forbidden or nearly so: its Kane energy 2|p|²/m is under 0.01 eV. No transition at that point up to 3.0 eV higher has a mean Kane energy of 1 eV.", "Direct absorption that is under 1 per μm, but can still matter in a thick piece, begins at the least direct gap of 2.71 eV.", "The polarisations' onsets lie close together: their spread, from where one reaches 1 per μm to where all do, is 0.01 eV.", "Up to 10 eV, the mean ε₂, smoothed, has 6 peaks, of which the lowest in energy and the most prominent are 2.3 at 3.4 eV, 0.55 at 4.1 eV, 2.6 at 8.9 eV and 2.6 at 9.5 eV.", "The mean index rises by 0.0447 from 656 to 486 nm, for an Abbe number of 12.7, which doesn't count, since the crystal absorbs at or near those wavelengths.", "Sunlight (AM1.5G) offers 4.2 mA/cm² above the band gap of 2.68 eV, of which a film 500 nm thick on a mirror, with no reflection at its front, absorbs 0.6. With only the radiative loss of a perfect absorber with that gap, a film's efficiency would be 1.3%.", "The remaining notes are on the crystal's structure and ground state.", "The crystal's relaxation began in space group P-3m1 with 12 atoms in the primitive cell, and didn't keep that symmetry."]}, "run_times": {"this_property": ["HSE06 single point with band energies (12 atoms, 36 k-points, bands at 3 k-points, spin-polarised): 49 s on 16 vCPUs (AMD EPYC).", "r²SCAN+U single point with independent-particle optics, 2 runs (12 atoms, 240 k-points, spin-polarised): 41 s (1 k-point for the optics, 32 empty bands) and 5.9 min (53 empty bands) on 16 vCPUs (AMD EPYC).", "Together these used 2.0 vCPU-hours."]}}